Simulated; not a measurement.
{"formula": "Ba4TeSe3", "space_group": "Pmmm", "property": "Seebeck coefficient against doping and temperature", "of": {"carriers": "electrons"}, "method": {"name": "Boltzmann equation at a constant relaxation time, on r²SCAN's bands with spin–orbit coupling and without rVV10", "program": "The DFT code and BoltzTraP2 26.3.1", "known_error": "In our only tests with gaps over 1 eV in r²SCAN, on three oxides and TiCoSb, whose gaps reach 2.2 eV, it fell short of all 14 measured coefficients, typically by a third. Our checks add no k-points between the lines that a note describes, so a value can occasionally be off by several times what they show, above all where many bands cross near an edge, as in a supercell."}, "notes": ["Each mass is that of one parabolic band with as many electrons and the same conductivity or Seebeck coefficient.", "The values without an axis are for grains of all orientations side by side.", "While one sign of carrier conducts, the coefficient depends on how the relaxation time changes with energy, and not on its length. The second set of values has scattering in proportion to the density of states, which in doped crystals missed measurements by more, nearly always falling short, and sometimes had the wrong sign.", "The highest power factor is sought among the dopings of 10¹⁷ to 10²¹ per cm³ that give the coefficient the carriers' own sign, and leave the Fermi level within 0.5 eV of the gap.", "Doping only moves the Fermi level in the static crystal's bands, which is crude at 10²¹ per cm³. Phonon drag and polarons are left out, and whether the crystal can be so doped or so heated isn't calculated.", "The remaining notes are on the crystal's structure and ground state.", "The gap in r²SCAN+rVV10 is typically 20 to 30% too narrow, by our tests.", "With spin–orbit coupling a gap in r²SCAN+rVV10 is usually too narrow, so it needn't be nearer the real one than the gap without."], "values": {"net_doping_per_cm3": [1e+18, 1e+19, 1e+20, 1e+21], "seebeck_coefficient_microvolt_per_K": {"300 K": [-497, -301, -125, -31], "600 K": [-587, -389, -200, -61], "900 K": [-639, -442, -248, -88]}, "seebeck_coefficient_with_scattering_by_density_of_states_microvolt_per_K": {"300 K": [-445, -253, -92, -17], "600 K": [-538, -342, -158, -37], "900 K": [-591, -393, -203, -57]}, "seebeck_coefficient_by_axis_microvolt_per_K": {"a": {"300 K": [-498, -302, -126, -31], "600 K": [-588, -390, -200, -63], "900 K": [-641, -443, -249, -91]}, "b": {"300 K": [-493, -298, -124, -32], "600 K": [-585, -388, -199, -62], "900 K": [-639, -441, -248, -89]}, "c": {"300 K": [-499, -303, -126, -31], "600 K": [-587, -390, -200, -59], "900 K": [-639, -441, -247, -84]}}, "conductivity_over_relaxation_time_1e18_per_ohm_m_s": {"300 K": [0.067, 0.67, 6.6, 61], "600 K": [0.066, 0.66, 6.5, 60], "900 K": [0.064, 0.64, 6.4, 59]}, "conductivity_over_relaxation_time_by_axis_1e18_per_ohm_m_s": {"a": {"300 K": [0.065, 0.66, 6.6, 61], "600 K": [0.065, 0.65, 6.5, 60], "900 K": [0.064, 0.64, 6.3, 60]}, "b": {"300 K": [0.069, 0.68, 6.7, 61], "600 K": [0.066, 0.66, 6.5, 61], "900 K": [0.065, 0.65, 6.4, 60]}, "c": {"300 K": [0.066, 0.66, 6.6, 61], "600 K": [0.065, 0.65, 6.5, 60], "900 K": [0.064, 0.64, 6.4, 58]}}, "undoped_seebeck_coefficient_microvolt_per_K": {"900 K": -516}, "undoped_seebeck_coefficient_with_scattering_by_density_of_states_microvolt_per_K": {"900 K": -756}, "undoped_seebeck_coefficient_by_axis_microvolt_per_K": {"a": {"900 K": -544}, "b": {"900 K": -355}, "c": {"900 K": -677}}, "undoped_conductivity_over_relaxation_time_1e18_per_ohm_m_s": {"900 K": 4.4e-05}, "undoped_conductivity_over_relaxation_time_by_axis_1e18_per_ohm_m_s": {"a": {"900 K": 4.4e-05}, "b": {"900 K": 4.9e-05}, "c": {"900 K": 4.1e-05}}, "undoped_carriers_of_each_sign_per_cm3": {"900 K": 490000000000000.0}, "fermi_level_above_the_conduction_band_bottom_eV": {"300 K": [-0.08, -0.02, 0.07, 0.34], "600 K": [-0.22, -0.1, 0.04, 0.34], "900 K": [-0.38, -0.2, 0.0, 0.33]}, "conductivity_mass_in_electron_masses": {"300 K": [0.42, 0.42, 0.43, 0.46], "600 K": [0.43, 0.43, 0.43, 0.47], "900 K": [0.44, 0.44, 0.44, 0.48]}, "seebeck_mass_in_electron_masses": {"300 K": [1.0, 1.0, 1.0, 1.0], "600 K": [1.0, 1.0, 1.0, 1.0], "900 K": [1.0, 1.0, 1.0, 1.0]}, "highest_power_factor_over_relaxation_time_1e10_W_per_m_K2_s": {"300 K": 10, "600 K": 29, "900 K": 51}, "doping_at_that_power_factor_per_cm3": {"300 K": 9e+19, "600 K": 3e+20, "900 K": 4e+20}, "seebeck_coefficient_at_that_power_factor_microvolt_per_K": {"300 K": -135, "600 K": -134, "900 K": -139}, "gap_of_these_bands_eV": 1.97}, "structure": {"cell": {"a": 4.738, "b": 6.729, "c": 9.503}, "sites": [["Ba", "1a", 0, 0, 0], ["Ba", "1c", 0, 0, 0.5], ["Ba", "2t", 0.5, 0.5, 0.2625], ["Te", "1e", 0, 0.5, 0], ["Se", "1g", 0, 0.5, 0.5], ["Se", "2s", 0.5, 0, 0.253]], "relaxed_in": "r²SCAN+rVV10", "starting_structure": "a calculated one from the Open Quantum Materials Database"}, "ground_state": {"method": "r²SCAN+rVV10", "program": "dft", "energy_above_hull_meV_per_atom": 19, "magnetic_order": "none"}, "notes_on_the_results": {"notes": ["The bands have a gap of 1.97 eV, against a gap of 2.16 eV without spin–orbit coupling.", "Within 0.3 eV of their bottom, the conduction bands have minima at the zone-boundary point k = (0.5, 0, 0) (one valley, shared by 2 bands) and at Γ (one valley, 0.01 eV higher). Here k is in the reciprocal axes of the conventional cell. Valleys with a barrier of under 15 meV between them count as one. Where two bands cross, the interpolation can make the crossing look like a valley.", "The sums count the calculated bands' states within 1.2 eV of the band edges, with BoltzTraP2's limit on the Fermi function's argument (fd._FD_XMAX) set to 60. For the second set, our script finds the mean squared velocity at each energy in bins of 0.005 meV, on up to eight randomly shifted k-meshes.", "BoltzTraP2 interpolated the bands from 939 k-points that symmetry leaves distinct, and misses further points near the edges by about 2 meV. The crystal's lattice planes lie up to 9.5 Å apart, so each k-point near a band edge was put on a line of 16 across the zone, at right angles to those planes. As a check, the sums were repeated with lines of half as many, and with a Fourier series that is smoother from one line to the next, each time with other random shifts. That changes the given tables of Seebeck coefficients and conductivities by 1% or less, with a coefficient's size taken as at least 86 μV/K and at most 500.", "The undoped values hang on the gap, and the coefficient above all on the assumption that electrons and holes have the same relaxation time. At 900 K they hold only for a perfect crystal, since a real one's defects can outnumber so few carriers. At 300 and 600 K so few carriers cross the gap that they aren't given."]}, "run_times": {"this_property": ["r²SCAN single point, 2 runs (8 atoms): 9 s (36 k-points) and 24 s (120 k-points) on 4 vCPUs (AMD EPYC).", "r²SCAN single point with band energies, 2 runs (8 atoms, 36 k-points): 11 s (bands at 18 k-points) and 29 s (bands at 72 k-points) on 4 vCPUs (AMD EPYC).", "r²SCAN+SOC single point with band energies, 3 runs (8 atoms, 36 k-points): from 16 s (bands at 36 k-points) to 38 s (bands at 122 k-points) on 16 vCPUs, summing to 87 s.", "r²SCAN+SOC single point with band energies, 3 runs (8 atoms, 36 k-points): from 59 s (bands at 237 k-points) to 4.0 min (bands at 236 k-points) on 16 vCPUs (Intel Xeon), summing to 7.0 min.", "BoltzTraP2, band interpolation and Boltzmann transport, 3 runs (8 atoms, 13 bands): from 16 s to 28 s (both of those: 939 irreducible k-points) on 4 vCPUs, summing to 64 s.", "BoltzTraP2, band interpolation and search for valleys (8 atoms, 13 bands, 236 irreducible k-points): 2 s on 4 vCPUs (Intel Xeon).", "Together these used 2.4 vCPU-hours."]}}